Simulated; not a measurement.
{"formula": "C6H5BrN2O2", "space_group": "Pna2_1", "property": "effective masses", "method": {"name": "r²SCAN+rVV10 without spin–orbit coupling or phonons, as the bare bands' conductivity masses, averaged over each edge's carriers at 300 K", "program": "The DFT code and BoltzTraP2 26.3.1"}, "notes": ["A carrier's mass is the harmonic mean over directions.", "The distance to the next band is the least at one k-point, among the states within 0.1 eV of the edge.", "A density-of-states mass gives the effective density of states at 300 K, and can lie under the conductivity mass where a band isn't parabolic.", "Values are capped at 50 mₑ. A heavier mass is only rough, and the interpolation's noise can make it far too light.", "The remaining notes are on the crystal's structure and ground state.", "In a crystal of molecules, the gap in r²SCAN+rVV10 was typically 35 to 45% narrower than by G₀W₀ in our tests."], "structure": {"cell": {"a": 10.951, "b": 16.635, "c": 3.8}, "sites": [["C", "4a", 0.135, 0.1032, 0], ["C", "4a", 0.1453, 0.6287, 0.145], ["C", "4a", 0.1745, 0.1805, 0.9174], ["C", "4a", 0.1817, 0.5494, 0.2247], ["C", "4a", 0.2065, 0.039, 0.9036], ["C", "4a", 0.216, 0.6936, 0.2383], ["H", "4a", 0.043, 0.4971, -0.0448], ["H", "4a", 0.0502, 0.0945, 0.1404], ["H", "4a", 0.0604, 0.6386, 0.0047], ["H", "4a", 0.1425, 0.4299, 0.1403], ["H", "4a", 0.1871, 0.7541, 0.1762], ["O", "4a", 0.0109, 0.2346, 0.2145], ["O", "4a", 0.1352, 0.3157, 0.9456], ["N", "4a", 0.1021, 0.2474, 0.0323], ["N", "4a", 0.108, 0.4865, 0.1404], ["Br", "4a", 0.1546, 0.9338, 0.0226]], "relaxed_in": "r²SCAN+rVV10", "starting_structure": "a measured one from the Crystallography Open Database"}, "values": {"electron_mass_mₑ": 14, "electron_masses_by_direction_mₑ": {"along a": 8.0, "along c": 24, "along b": 25}, "electron_density_of_states_mass_mₑ": 9.5, "effective_density_of_conduction_states_at_300_K_per_cm3": 7.4e+20, "conduction_bottom_at": "Γ", "distance_to_the_next_conduction_band_eV": 0.0, "hole_mass_mₑ": 4.7, "hole_masses_by_direction_mₑ": {"along c": 1.6, "along a": "over 50", "along b": "over 50"}, "hole_density_of_states_mass_mₑ": 7.1, "effective_density_of_valence_states_at_300_K_per_cm3": 4.8e+20, "valence_top_at": "Γ", "distance_to_the_next_valence_band_eV": 0.0}, "ground_state": {"method": "r²SCAN+rVV10", "program": "dft", "energy_above_hull_meV_per_atom": 436, "magnetic_order": "none"}, "notes_on_the_results": {"notes": ["Holes, whose edge lies at Γ: 1.61 mₑ along c, 67 along a and 2200 along b, with a harmonic mean of 4.71. Their density-of-states mass, with all bands and valleys, is 7.13 mₑ. Two bands meet at the edge, to within 5 meV.", "The remaining notes are on the crystal's structure and ground state.", "Its volume ends 6% smaller than in the measured structure from which it began. The calculation leaves out thermal and zero-point expansion."], "on_the_method": {"known_error": "We have no test on crystals of molecules or on bands as narrow as its electrons' and holes', whose masses depend strongly on the functional, and whose real carriers often hop as small polarons."}}, "run_times": {"this_property": ["r²SCAN+rVV10 single point with band energies, 5 runs (64 atoms, 16 k-points): from 23 s (bands at 24 k-points) to 2.7 min (bands at 133 k-points) on 16 vCPUs, summing to 8.2 min.", "BoltzTraP2, band interpolation and Boltzmann transport (64 atoms, 8 bands, 249 irreducible k-points): 5 s on 4 vCPUs (AMD EPYC).", "Together these used 2.2 vCPU-hours."]}}